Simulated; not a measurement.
{"formula": "SiP2", "space_group": "Pbam", "property": "self-trapping of a carrier as a small polaron", "of": {"carrier": "hole"}, "method": {"name": "r²SCAN+rVV10 supercell at one k-point, searched from several distortions in PBEsol, with the carrier's self-interaction avoided by taking its energy from an orbital of the distorted, neutral cell and its forces from a run with a twentieth of it", "program": "VASP 6.6.1, with our DFT code for the permittivities", "known_error": "In 34 cases in oxides and halides, of which only three were free holes, it agreed with measurement on whether a carrier traps itself."}, "notes": ["Only a few of the crystal's bonds and sites were distorted, so a trap elsewhere isn't ruled out.", "The remaining notes are on the crystal's structure and ground state.", "The gap in r²SCAN+rVV10 is typically 20 to 30% too narrow, by our tests."], "values": {"trapping_energy_eV": 0.0}, "structure": {"cell": {"a": 9.917, "b": 14.535, "c": 3.439}, "sites": [["Si", "4g", 0.093, 0.1505, 0], ["Si", "4h", 0.1895, 0.7661, 0.5], ["P", "4g", 0.1709, 0.2959, 0], ["P", "4g", 0.2277, 0.5529, 0], ["P", "4h", 0.0422, 0.8849, 0.5], ["P", "4h", 0.1109, 0.6145, 0.5]], "relaxed_in": "r²SCAN+rVV10", "starting_structure": "a calculated one from the Materials Project"}, "ground_state": {"method": "r²SCAN+rVV10", "program": "our DFT code", "energy_above_hull_meV_per_atom": 23, "magnetic_order": "none"}, "notes_on_the_results": {"notes": ["The supercell has 72 atoms, and its images lie 9.9 Å apart. In that cell, at one mean-value k-point, away from Γ, VASP relaxed five starting distortions with PBEsol, in which none bound the hole, and then the likeliest of them with r²SCAN+rVV10. In r²SCAN+rVV10, at that k-point, the undistorted cell's highest filled orbital is 82% on P and 18% on Si, counting only what lies within spheres about the atoms.", "No self-trapped hole was found. From the likeliest starting structure it spread too far to count as localised in both functionals, even when the forces that it exerts on the atoms were artificially increased. So the trapping energy is given as 0. A large polaron, wider than the cell, isn't ruled out.", "A starting distortion around a single atom was calculated for P, and for no other element. A lower state may have been missed, since the starting structures covered three of the four sites of P and none of the two sites of Si.", "The remaining notes are on the crystal's structure and ground state.", "The crystal lies 23 meV per atom above another structure of this formula, a measured one (COD 8104412) in space group Pa-3, whose strongest bonds, judged by their lengths, form a three-dimensional network."]}, "run_times": {"this_property": ["Our DFT code, r²SCAN single point (24 atoms, 20 k-points): 10 s on 4 vCPUs (AMD EPYC).", "Our DFT code, r²SCAN single point (24 atoms, 84 k-points): 7 s on 16 vCPUs (AMD EPYC).", "Our DFT code, r²SCAN single point with band energies, 2 runs (24 atoms, 20 k-points): 8 s (bands at 24 k-points) and 10 s (bands at 43 k-points) on 16 vCPUs (AMD EPYC).", "Our DFT code, r²SCAN single point with band energies (24 atoms, 20 k-points, bands at 7 k-points): 11 s on 4 vCPUs (AMD EPYC).", "Our DFT code, r²SCAN DFPT Γ-point phonons, permittivity and Born charges with their ground state (24 atoms, 60 k-points, further k-points of its own for the field's response): 89 s on 16 vCPUs (AMD EPYC)."]}}